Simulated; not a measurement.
{"formula": "Cd2Cl3F", "space_group": "C2/m", "property": "relaxed structure and formation energy", "method": {"name": "r²SCAN+rVV10", "program": "dft", "known_error": "On layered crystals in our tests, it missed measured formation enthalpies by 0.08 eV per atom and volumes by 1.9% on average. Its competing phases and elements may have used any of our builds. Put on one zero, their energies agreed within 0.13 meV per atom in nine of ten, but about one magnetic run in fifty ended in another state."}, "notes": ["A learned potential took the relaxation's first steps, and DFT finished it. No distortion of lower symmetry was looked for, except any that an order of spins or orbitals brings, so the crystal may be unstable against one.", "The hull is built from a list of measured and predicted phases of these elements, in the same method. Most of those were relaxed by a learned potential and then loosely by DFT, which in a few left the potential's cell as it was.", "A label such as Cd1 counts that element's sites, in the structure's order.", "The formation energy is relative to hcp Cd, Cl₂ molecules and F₂ molecules.", "Our list of phases has no other structure of this formula, so none was compared.", "The gap of a halide in r²SCAN+rVV10 is typically 25 to 35% too narrow, by our tests."], "structure": {"cell": {"a": 16.012, "b": 3.751, "c": 12.647, "beta": 130.05}, "sites": [["Cd", "4i", 0.227, 0, 0.1068], ["Cd", "4i", 0.267, 0, 0.6415], ["Cl", "4i", 0.1074, 0, 0.1794], ["Cl", "4i", 0.3645, 0, 0.5331], ["Cl", "4i", 0.3775, 0, 0.0872], ["F", "4i", 0.2053, 0, 0.7584]], "relaxed_in": "r²SCAN+rVV10", "before_relaxation": {"source": "a calculated one from the Alexandria database", "space_group": "C2/m", "cell": {"a": 17.183, "b": 3.812, "c": 12.969, "beta": 128.15}, "sites": [["Cd", "4i", 0.2269, 0, 0.1056], ["Cd", "4i", 0.2681, 0, 0.643], ["Cl", "4i", 0.1169, 0, 0.186], ["Cl", "4i", 0.3518, 0, 0.5225], ["Cl", "4i", 0.3667, 0, 0.0791], ["F", "4i", 0.2114, 0, 0.7632]]}}, "values": {"formation_energy_eV_per_atom": -1.657, "energy_above_hull_meV_per_atom": 47, "cohesive_energy_eV_per_atom": 2.9, "band_gap_eV": 4.04, "gap_is_direct": false, "least_direct_gap_eV": 4.07, "density_g_per_cm3": 4.0, "volume_Å3_per_atom": 24.22, "magnetic_order": "none", "dimensions_of_bonding": 2, "is_polar": false, "nearest_neighbours_Å": {"Cd–F": 2.25, "Cd–Cl": 2.58}, "neighbours": {"Cd1": "2 F at 2.28 Å (110° apart) and 4 Cl (1 at 2.58, 1 at 2.60 and 2 at 2.66 Å) [CdF₂Cl₄ octahedron, angles 80 to 110°]", "Cd2": "1 F at 2.25 Å and 5 Cl (2 at 2.61, 2 at 2.62 and 1 at 2.66 Å) [CdFCl₅ octahedron, angles 81 to 96°]", "Cl1": "3 Cd (1 at 2.60 and 2 at 2.61 Å)", "Cl2": "3 Cd (2 at 2.62 and 1 at 2.66 Å)", "Cl3": "3 Cd (1 at 2.58 and 2 at 2.66 Å)", "F": "3 Cd (1 at 2.25 and 2 at 2.28 Å)"}, "shortest_distances_of_other_pairs_Å": {"Cd–Cd": 3.64}, "lowest_mixture_of_other_formulas": [{"formula": "CdCl2", "space_group": "R-3m", "share_of_atoms": 0.75, "formation_energy_eV_per_atom": -1.429, "structure_is_from": "the Materials Project"}, {"formula": "CdF2", "space_group": "Fm-3m", "share_of_atoms": 0.25, "formation_energy_eV_per_atom": -2.529, "structure_is_from": "the Materials Project"}], "energy_above_that_mixture_meV_per_atom": 47}, "notes_on_the_results": {"notes": ["Through its 4 Cl and 2 F, Cd1 shares edges with 6 Cd. Through its 5 Cl and 1 F, Cd2 shares edges with 6 Cd.", "The strongest bonds, judged by their lengths, form layers, and the shortest contact between those is Cl–Cl at 3.51 Å.", "No moments survive from a start with parallel spins.", "The band gap is indirect, from a point near k = (0.98, 0.18, −0.93) to Γ. The least direct gap lies at Γ. Here k is in the reciprocal axes of the conventional cell."]}, "run_times": {"relaxation_and_ground_state": ["The learned potential PET-MAD, first guess at the structure, which DFT may not use (12 atoms): 15 s on 4 vCPUs (AMD EPYC).", "r²SCAN+rVV10 single point (12 atoms, 36 k-points, spin-polarised): 18 s on 4 vCPUs (Intel Xeon).", "r²SCAN+rVV10 relaxation, 3 runs (12 atoms): from 8 s (36 k-points, 2 steps) to 19 s (36 k-points, 8 steps) on 16 vCPUs (Intel Xeon), summing to 37 s.", "r²SCAN+rVV10 single point with band energies (12 atoms, 36 k-points, bands at 98 k-points): 6 s on 16 vCPUs (AMD EPYC).", "r²SCAN+rVV10 single point with band energies (12 atoms, 36 k-points, bands at 24 k-points): 22 s on 4 vCPUs (Intel Xeon).", "Together these used 15 vCPU-minutes."]}}